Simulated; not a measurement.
{"formula": "MnPd2Au6", "space_group": "C2/m", "property": "Bader charges", "method": {"name": "r²SCAN, with Bader's analysis of the density", "program": "our DFT code", "known_error": "In our tests on over 100 crystals, our DFT code's and VASP's mean charges of an element differed by 0.01 e in the median, and by about 0.3 e at most, in perchlorates, where our DFT code's match a calculation with all the electrons."}, "notes": ["Sites are numbered by element in the order of the structure's list, and are given only where an element's atoms differ by 0.05 e or more.", "A Bader charge is not an oxidation state: in a salt it's usually smaller, and in an alloy it also counts how the atoms share the space.", "Our own script averages the atoms' charges, and gives any maximum of the density on a bond between two like atoms of a non-metal or metalloid to those atoms.", "Electrons between the atoms, as in an electride, count as an atom's unless the density has a maximum there.", "The values leave out spin–orbit coupling.", "The remaining notes are on the crystal's structure and ground state.", "r²SCAN can give a metal moments that are too large, or that the real one lacks, and can choose the wrong order."], "values": {"mean_charges_e": {"Mn": 1.08, "Pd": -0.06, "Au": -0.16}, "charges_of_unlike_sites_e": {"Au1": -0.14, "Au2": -0.13, "Au3": -0.21}, "mean_basin_volumes_Å3": {"Mn": 10.8, "Pd": 15.8, "Au": 17.9}}, "structure": {"cell": {"a": 12.251, "b": 3.989, "c": 6.46, "beta": 108.32}, "sites": [["Mn", "2a", 0, 0, 0], ["Pd", "4i", 0.4463, 0, 0.6725], ["Au", "4i", 0.1081, 0, 0.6679], ["Au", "4i", 0.2206, 0, 0.3331], ["Au", "4i", 0.3392, 0, 0.9982]], "relaxed_in": "r²SCAN", "starting_structure": "a calculated one from the Alexandria database"}, "ground_state": {"method": "r²SCAN", "program": "our DFT code", "energy_above_hull_meV_per_atom": 7, "magnetic_order": "antiferromagnetic"}, "run_times": {"this_property": ["Our DFT code, r²SCAN single point with Bader charges (18 atoms, 320 k-points, spin-polarised): 76 s on 16 vCPUs (AMD EPYC)."]}}